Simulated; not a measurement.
{"formula": "BaSi6ON8", "space_group": "Imm2", "property": "lattice thermal conductivity", "of": {"temperature_K": 600}, "method": {"name": "the phonons' Boltzmann equation with three-phonon, four-phonon and isotope scattering, and wave-like tunnelling between branches, on forces from r²SCAN", "program": "The DFT code, phono3py 4.13 and FourPhonon 1.3, with our own scripts for the force constants", "known_error": "In our test of r²SCAN near 300 K on 44 crystals that are bonded in three dimensions, it lay typically 13% above single crystals' measured values and 50% above polycrystals', and one in ten was off by a factor of 2."}, "notes": ["The crystal is taken as perfectly ordered, and any mixing of its elements on one kind of site, as in a solid solution, would usually lower the conductivity, and greatly if their masses differ widely.", "The conductivity is a mean over directions, for the perfect lattice as it is at 0 K, whether or not that survives to this temperature.", "The force constants were fitted to the forces in 86 randomly displaced supercells, with Born charges found by perturbation theory with r²SCAN.", "The strongest bonds set the cubic forces' share, which says little of a loosely held atom.", "The carriers' medians are weighted by the heat that each mode carries, and that of the free path needn't be the product of the other two. These medians follow whichever modes still carry the heat, so more scattering can raise them.", "Branches are counted from the lowest at each wavevector.", "The phonons' mesh has 450 wavevectors, and a listed mode's share of the heat is that of all its equivalent wavevectors together. The modes nearest Γ also stand for the longer waves that the mesh misses, so their shares, and those of the lowest frequencies, depend on the mesh.", "Tunnelling between branches is in the conductivity, and is left out of the shares of the heat and of the medians.", "The grains' walls are taken to scatter every phonon. The values by axis within one grain have the bulk crystal's tunnelling.", "Wavevectors q are in the reciprocal axes of the conventional cell.", "The remaining notes are on the crystal's structure and ground state.", "The gap in r²SCAN is typically 20 to 30% too narrow, by our tests."], "structure": {"cell": {"a": 8.12, "b": 9.717, "c": 4.841}, "sites": [["Ba", "2a", 0, 0, 0], ["Si", "4d", 0, 0.339, 0.4615], ["Si", "8e", 0.1959, 0.3406, 0.9653], ["O", "2b", 0, 0.5, 0.379], ["N", "4c", 0.2282, 0, 0.4356], ["N", "4d", 0, 0.3121, 0.8111], ["N", "8e", 0.1747, 0.2776, 0.3037]], "relaxed_in": "r²SCAN", "starting_structure": "a calculated one from the Materials Project"}, "values": {"conductivity_W_per_m_K": 7.3, "conductivity_by_axis_W_per_m_K": {"a": 6.7, "b": 6.5, "c": 8.9}, "isotopically_pure_conductivity_W_per_m_K": 7.4, "conductivity_in_100_nm_grains_W_per_m_K": 6.2, "conductivity_by_axis_within_one_100_nm_grain_W_per_m_K": {"a": 5.7, "b": 5.2, "c": 7.6}, "frequency_below_which_heat_is_carried_in_100_nm_grains_cm-1": {"50%": 241, "90%": 559}, "percent_of_heat_by_the_lowest_three_branches_in_100_nm_grains": 9, "lattice_thermal_diffusivity_mm2_per_s": 2.5, "isochoric_heat_capacity_MJ_per_m3_K": 2.89, "heat_carriers": {"median_free_path_nm": 7.2, "median_speed_km_per_s": 3.6, "median_lifetime_ps": 2.2, "percent_of_heat_capacity_that_carries_half_the_heat": 4.3}, "frequency_below_which_heat_is_carried_cm-1": {"50%": 206, "90%": 495}, "percent_of_heat_by_frequency_cm-1": {"0 to 100": 21, "100 to 200": 27, "200 to 300": 19, "300 to 400": 13, "400 to 500": 10, "500 to 600": 4, "600 to 700": 3, "over 700": 3}, "percent_of_heat_by_branch": {"1": 10, "2": 5, "3": 4, "4": 12, "5": 10, "6": 6, "7 to 48": 53}, "modes_that_carry_the_most_heat": [{"branch": 1, "at": "q = (0, 0, 1/9)", "equivalent_wavevectors": 2, "frequency_cm-1": 32, "speed_km_per_s": 3.8, "lifetime_ps": 92, "percent_of_heat": 3.6}, {"branch": 2, "at": "q = (0, 1/5, 0)", "equivalent_wavevectors": 2, "frequency_cm-1": 34, "speed_km_per_s": 4.6, "lifetime_ps": 64, "percent_of_heat": 3.1}, {"branch": 1, "at": "q = (1/5, 0, 0)", "equivalent_wavevectors": 2, "frequency_cm-1": 40, "speed_km_per_s": 4.3, "lifetime_ps": 47, "percent_of_heat": 2.6}, {"branch": 3, "at": "q = (0, 1/5, 0)", "equivalent_wavevectors": 2, "frequency_cm-1": 62, "speed_km_per_s": 6.3, "lifetime_ps": 17, "percent_of_heat": 1.6}, {"branch": 1, "at": "q = (0, 1/5, 0)", "equivalent_wavevectors": 2, "frequency_cm-1": 30, "speed_km_per_s": 4.2, "lifetime_ps": 34, "percent_of_heat": 1.4}, {"branch": 1, "at": "q = (1/5, 0, 1/9)", "equivalent_wavevectors": 4, "frequency_cm-1": 48, "speed_km_per_s": 3.1, "lifetime_ps": 24, "percent_of_heat": 1.1}, {"branch": 3, "at": "q = (0, 0, 1/9)", "equivalent_wavevectors": 2, "frequency_cm-1": 65, "speed_km_per_s": 4.7, "lifetime_ps": 14, "percent_of_heat": 0.8}, {"branch": 4, "at": "q = (1/5, 4/5, 1/9)", "equivalent_wavevectors": 8, "frequency_cm-1": 110, "speed_km_per_s": 5.3, "lifetime_ps": 4.3, "percent_of_heat": 0.8}], "heat_capacity_weighted_anharmonic_linewidth_percent_of_frequency": 1.5, "cubic_forces_at_classical_thermal_displacements_percent_of_harmonic": 16, "four_phonon_percent_of_heat_carrying_phonons_scattering": 15, "tunnelling_percent_of_conductivity": 9}, "ground_state": {"method": "r²SCAN", "program": "dft", "energy_above_hull_meV_per_atom": 0, "magnetic_order": "none"}, "notes_on_the_results": {"notes": ["The conductivity would be 25% higher without four-phonon scattering, and 1% lower in the relaxation-time approximation.", "Our own correction for the longest sound waves, which phono3py's mesh samples poorly, gives 6% of the conductivity.", "Tunnelling isn't calculated again for the mean values without four-phonon scattering, with one isotope of each element and in grains, but is held at 0.65 W/(m K).", "By the fitted force constants, the lowest optical mode at Γ is 76 cm⁻¹, moving the atoms mostly along b, with 68% of its kinetic energy on Ba, 16% on Si and 14% on N; and the lowest mode of the waves that double the cell, at q = (1/2, 1/2, 0), is 56 cm⁻¹, with 97% of its kinetic energy on Ba.", "A separate calculation of its harmonic spectrum, by frozen waves, found no imaginary mode at its own wavevectors."]}, "run_times": {"this_property": ["Drawing of randomly displaced supercells: 3 s on 4 vCPUs (Intel Xeon).", "r²SCAN single point, 34 runs: from 10 s (48 atoms, 6 k-points) to 23 s (48 atoms, 2×2×2 k-mesh) on 4 vCPUs (AMD EPYC), summing to 8.7 min.", "r²SCAN single point, 56 runs: from 5 s (80 atoms, 4 k-points) to 15 s (80 atoms, 2×2×2 k-mesh) on 16 vCPUs (AMD EPYC), summing to 9.4 min.", "r²SCAN DFPT permittivity and Born charges with their ground state (16 atoms, 45 k-points, further k-points of its own for the field's response): 12 s on 16 vCPUs (AMD EPYC).", "phono3py and FourPhonon, phonon Boltzmann transport with three-phonon scattering and randomly sampled four-phonon processes, after a fit of force constants to given forces (16 atoms, 450 three-phonon q-points): 3.4 min on 16 vCPUs (Intel Xeon).", "Together these used 4.0 vCPU-hours."]}}